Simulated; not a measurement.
{"formula": "NiMnSe3", "space_group": "R-3", "property": "magnetic ground state among collinear orders", "method": {"name": "r²SCAN", "program": "dft", "known_error": "On metals of V to Ni other than oxides and halides in our tests, it told rightly whether a magnet has a net moment or is an antiferromagnet in 82 of 96, made strong magnets' net moments 14% too large on average, and gave moments to 13 of 22 that have no magnetic order. Its competing phases and elements may have used any of our builds. Put on one zero, their energies agreed within 0.13 meV per atom in nine of ten, but about one magnetic run in fifty ended in another state."}, "notes": ["The moments are spins alone, and a site's is that within a sphere whose radius is about 0.4 of its atom's shortest bond.", "The polarisation is averaged over about 0.1 eV.", "Moments that are too large can reverse the polarisation's sign, as they do in iron.", "In our tests r²SCAN made most magnetic metals' net moments too large, a few by over half. A weak moment can be several times too large, and even a large one may not be real.", "Without a U, r²SCAN can turn an insulating sulfide or selenide with moments into a metal, as r²SCAN did GaV₄S₈ in our tests, though most such metals had no gap in HSE06 either."], "caution": "Some of these results are doubtful; see the notes after them.", "values": {"magnetic_order": "ferrimagnetic", "kind_of_order_is_decided_in_this_method": false, "net_moment_μB_per_formula_unit": 3.0, "magnetisation_T": 0.37, "site_moments_μB": {"Ni": [0.89, -1.17], "Mn": [3.54, 3.44], "Se": -0.13}, "spin_polarisation_at_fermi_level_percent": 70, "list_of_orders": [{"order": "spins opposed in none of the Mn–Mn pairs at 3.63 Å and all at 5.19 Å", "energy_meV_per_magnetic_atom": -27}, {"order": "spins opposed in 1/3 of the Mn–Mn pairs at 3.63 Å and none at 5.19 Å", "energy_meV_per_magnetic_atom": -25}, {"order": "parallel spins on Mn with Ni opposed", "energy_meV_per_magnetic_atom": -24}, {"order": "spins opposed in 2/3 of the Mn–Mn pairs at 3.63 Å and all at 5.19 Å", "energy_meV_per_magnetic_atom": -13.5}, {"order": "spins opposed in all of the Mn–Mn pairs at 3.63 Å and none at 5.19 Å", "energy_meV_per_magnetic_atom": -7.7}, {"order": "parallel spins on Mn with Ni opposed (0.7 μB on Ni)", "energy_meV_per_magnetic_atom": 0}]}, "structure": {"cell": {"a": 6.288, "c": 16.64}, "sites": [["Ni", "6c", 0, 0, 0.1539], ["Mn", "6c", 0, 0, 0.3432], ["Se", "18f", 0.0014, 0.3128, 0.7518]], "relaxed_in": "r²SCAN", "starting_structure": "a calculated one from the Alexandria database"}, "ground_state": {"method": "r²SCAN", "program": "dft", "energy_above_hull_meV_per_atom": 82}, "notes_on_the_results": {"notes": ["By their coarse meshes of k-points, the list's energies can be several meV off.", "The magnetic order is undecided, since the lowest states are too close to rank with confidence. One of them has opposed spins and no net moment, and the values are for another. Spins are opposed in half of the Mn–Ni pairs at 3.15 Å and in none of the Mn–Mn pairs at 3.65 Å.", "This is the lowest state found from 22 collinear starts. The list's distances and energies, per Ni or Mn atom, are from rougher runs with fewer k-points, on the structure relaxed from parallel spins. With the two compared states relaxed and with the full k-points, the best other state whose large spins aren't parallel lies 1.2 meV per Ni or Mn atom higher. The list leaves out further states, from −1.5 up.", "In its magnetic order, a distortion shifts atoms by up to 0.03 Å, which is averaged out in the structure that is given. Before that averaging, half of Ni has 6 Se (3 at 2.45 and 3 at 2.47 Å) and half has 6 Se (3 at 2.44 and 3 at 2.55 Å).", "It isn't a half-metal: the minority spin has a gap of 0.15 eV, but the Fermi level lies 0.14 eV below it."]}}